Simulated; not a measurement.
{"formula": "Ni2Si", "space_group": "P-62m", "property": "phonon-limited electrical resistivity", "method": {"name": "Harmonic phonons and their coupling to the electrons by linear response in r²SCAN, without spin–orbit coupling, and then the Boltzmann equation, whose result our own script scales to the converged plasma energy", "program": "dft", "known_error": "In our tests it gave 0.35 to 1.6 times the measured resistivities of 37 compounds, and typically 0.85 times."}, "notes": ["The mesh of phonons stands for a supercell 11 Å wide. The electrons' smearing of 0.4 eV, with which the phonons were calculated, can hide a weak charge-density wave. For the sums over the Fermi surface, the phonons and their coupling were interpolated onto a much denser mesh.", "The resistivity that is given without an axis is the inverse of the conductivity's mean over directions, the mean free path is a mean too, and the plasma energy a root mean square.", "In our tests on 20 superconductors, λ in r²SCAN was typically 1.5 times the value inferred from experiment."], "values": {"resistivity_300K_microohm_cm": 14, "resistivity_by_axis_300K_microohm_cm": {"a": 16, "c": 10}, "resistivity_rise_300K_percent_per_K": 0.38, "resistivity_77K_microohm_cm": 1.8, "resistivity_of_8nm_wire_along_best_of_three_axes_300K_microohm_cm": 23, "current_weighted_mean_free_path_300K_nm": 12, "drude_lifetime_300K_fs": 22, "electronic_thermal_conductivity_by_wiedemann_franz_300K_W_per_m_K": 54, "plasma_energy_eV": 4.1, "plasma_energy_by_axis_eV": {"a": 3.6, "c": 4.8}, "root_mean_square_fermi_speed_1e6_m_per_s": 0.47, "states_of_both_spins_at_fermi_level_per_eV_per_atom": 0.3, "electron_phonon_coupling_lambda": 0.21, "transport_electron_phonon_coupling": 0.22, "phonon_energy_below_which_half_of_the_transport_coupling_lies_meV": 20, "phonon_energy_below_which_half_of_the_resistivity_at_77K_lies_meV": 17}, "measured": ["Measured on Ni2Si (Pnma): plasma energy 2.4 eV (optical).", "Measured on Ni2Si (orthorhombic, Pnma): resistivity 25 μΩ cm (approximate)."], "structure": {"cell": {"a": 6.357, "c": 2.757}, "sites": [["Ni", "3f", 0.3764, 0, 0], ["Ni", "3g", 0.714, 0, 0.5], ["Si", "1a", 0, 0, 0], ["Si", "2d", "1/3", "2/3", 0.5]], "relaxed_in": "r²SCAN", "starting_structure": "a calculated one from the Open Quantum Materials Database"}, "ground_state": {"method": "r²SCAN", "program": "dft", "energy_above_hull_meV_per_atom": 0, "magnetic_order": "none"}, "notes_on_the_results": {"notes": ["In μΩ cm, the resistivity is 1207 times the transport coupling, λ_tr, over the square of the plasma energy in eV, times 0.93 for how fully 300 K excites the phonons, and times 0.92 for the rest: the current favours the states that scatter least, and the bands change within kT of the Fermi level. The rise with temperature and the value at 77 K are by Ziman's formula, which at 77 K lay 10 to 80% above the full Boltzmann equation in our tests.", "The wire is a square one along c, the best of three directions at right angles, whose walls scatter every electron diffusely. Wires in other directions may differ: in our two tests on cubic metals, they gave up to 7% more in NiAl, and about twice as much in ReO₃.", "The mean free path isn't scaled to the converged plasma energy, and its convergence with the mesh for the Fermi surface wasn't checked. With an eighth of the points on the mesh for the Fermi surface, the resistivity comes out 1% lower, and changes by up to 3% along single directions, and the wire's differs by 3%. The full mesh's density of states is within 3% of the converged one. The phonons' own mesh wasn't refined."]}, "run_times": {"this_property": ["r²SCAN single point, 2 runs (9 atoms): 13 s (128 k-points) and 39 s (1,152 k-points) on 4 vCPUs (Intel Xeon).", "r²SCAN relaxation (9 atoms, 504 k-points, 5 steps): 18 s on 4 vCPUs (AMD EPYC).", "r²SCAN DFPT electron–phonon coupling with its ground state, Boltzmann resistivity and Eliashberg equations (9 atoms, 432 k-points, 16-point q-mesh, 8,192-point fine k- and q-mesh): 9.1 min on 60 vCPUs (Intel Xeon).", "Together these used 9.2 vCPU-hours."]}}